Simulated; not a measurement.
{"formula": "MgPdIn2", "space_group": "Cmcm", "property": "optical response and colour of a metal", "method": {"name": "r²SCAN", "program": "dft", "known_error": "In our tests on 21 metals, its reflectance near 633 nm missed the measured one by 4 percentage points in the median, but by 19 to 28 in copper, TiN and AuAl₂, and in an earlier test by 38 in VN."}, "notes": ["The spectrum is that of independent particles, without local fields or spin–orbit coupling. The free electrons' damping isn't calculated, but taken as 0.1 eV. The transitions between bands are smeared by 0.1 eV, and their lifetimes, which would smooth peaks and dips, are left out.", "A reflectance is a flat surface's at normal incidence, and the colour is that of its mirror reflection in daylight. They and ε are means over polarisations. The film is free-standing and has that mean ε, and the sunlight is AM1.5G. The sphere is far smaller than the wavelength, and a value for a range is a mean over photon energy.", "The lowest plasmon is taken as the first energy at which ε₁ rises through zero with an ε₂ under 2, or under 5 if that zero is sharp. The strongest peak of energy loss can lie far higher. Over 8 eV ε₁ often grazes zero, so the plasmon can be many eV wide, and another zero could have counted. Its energy hasn't been tested against measurement."], "structure": {"cell": {"a": 3.609, "b": 10.253, "c": 8.777}, "sites": [["Mg", "4c", 0, 0.0561, 0.25], ["Pd", "4c", 0, 0.7661, 0.25], ["In", "8f", 0, 0.3632, 0.0426]], "relaxed_in": "r²SCAN", "starting_structure": "a guess, made by putting other elements into another crystal's structure, and relaxing or resizing it with learned potentials"}, "values": {"unscreened_plasma_energy_of_free_electrons_eV": 5.98, "least_unscreened_plasma_energy_over_polarisations_eV": 5.74, "polarisation_of_plasmon_and_onset": "none, as they are those of the mean ε", "lowest_plasmon_eV": 11.61, "interband_onset_eV": null, "reflectance_percent": {"450 nm": 67, "550 nm": 65, "633 nm": 64, "650 nm": 64}, "permittivity_at_633_nm": {"ε1": -8.3, "ε2": 28}, "interband_ε2": {"0.5 eV": 50, "0.75 eV": 39, "1 eV": 28, "1.25 eV": 28, "1.5 eV": 26, "2 eV": 27, "3 eV": 13, "5 eV": 4.4}, "plasmonic_quality_−ε1/ε2_at_633_nm": 0.29, "colour_CIELAB": {"L*": 84, "a*": 0, "b*": -2, "C*": 2}, "sunlight_absorbed_by_an_opaque_piece_percent": 32, "daylight_through_a_10_nm_film_percent": 17, "width_of_hyperbolic_range_eV": 0.0, "absorption_of_a_small_sphere_in_water_um2_per_um3": {"400 to 700 nm": 12, "700 to 1350 nm": 4.7}, "mean_interband_ε2_from_800_to_2500_nm": 34}, "ground_state": {"method": "r²SCAN", "program": "dft", "energy_above_hull_meV_per_atom": 0, "magnetic_order": "none"}, "notes_on_the_results": {"notes": ["The free electrons' plasma energy is 5.98 eV (6.0 along a, 5.7 along b and 6.2 along c). With the transitions between bands, the lowest plasmon lies at 11.61 eV, where the mean ε₁ rises through zero and ε₂, with the free electrons' part, is 0.81.", "The mean ε₂ of the transitions between bands is already over 1 at 0.3 eV, the lowest energy that is looked at, so no onset is given. A clear window, in which it stays under 1 just above the plasmon, is looked for only where the plasmon lies under 5 eV.", "At 633 nm, by axis, ε is −9.2 + 23i along a, −12 + 40i along b and −3.9 + 22i along c. Depending on the polarisation, it reflects 64% along a, 69% along b and 59% along c, a contrast of 10 points.", "The absorption of a small sphere of it in water has no strong, clear peak between 0.5 and 5 eV, but rises to 123 μm² per μm³ by 5 eV. The sphere's plasmon needs ε₁ near −3.5 and a small ε₂.", "From 1.53 eV to 1.72 eV, ε₁ is negative for one polarisation and positive for another. But to count as hyperbolic it has to be larger in size than ε₂ in both, and no such range is 0.05 eV wide. Within that stretch it comes nearest at 1.64 eV, where ε is −11 + 25i along a, 3.1 + 37i along b and −1.5 + 20i along c."]}, "run_times": {"this_property": ["r²SCAN single point with independent-particle optics (8 atoms, 432 k-points, 216-point k-mesh for the optics, 113 bands, k·p interpolation between the k-points): 1.7 min on 4 vCPUs (AMD EPYC)."]}}